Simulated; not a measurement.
{"formula": "SrGe(PO4)2", "space_group": "C2/m", "property": "Seebeck coefficient against doping and temperature", "of": {"carriers": "holes"}, "method": {"name": "Boltzmann equation at a constant relaxation time, on r²SCAN's bands with spin–orbit coupling", "program": "The DFT code and BoltzTraP2 26.3.1"}, "notes": ["BoltzTraP2 interpolated the bands from 309 k-points that symmetry leaves distinct, and misses further points near the edges by about 1 meV.", "Each mass is that of one parabolic band with as many holes and the same conductivity or Seebeck coefficient.", "While one sign of carrier conducts, the coefficient depends on how the relaxation time changes with energy, and not on its length. The second set of values has scattering in proportion to the density of states, which in doped crystals missed measurements by more, nearly always falling short, and sometimes had the wrong sign.", "Doping only moves the Fermi level in the static crystal's bands, which is crude at 10²¹ per cm³. Phonon drag and polarons are left out, and whether the crystal can be so doped or so heated isn't calculated.", "The remaining notes are on the crystal's structure and ground state.", "A measured crystal that otherwise matches it is reported with a distortion to a lower symmetry, which the calculated one lacks.", "The gap in r²SCAN is typically 20 to 30% too narrow, by our tests."], "caution": "Some of these results are doubtful; see the notes after them.", "structure": {"cell": {"a": 7.851, "b": 5.091, "c": 7.35, "beta": 94.3}, "sites": [["Sr", "2a", 0, 0, 0], ["Ge", "2c", 0, 0, 0.5], ["P", "4i", 0.368, 0, 0.7067], ["O", "4i", 0.2318, 0, 0.5476], ["O", "4i", 0.3088, 0, 0.8971], ["O", "8j", 0.0183, 0.252, 0.3131]], "relaxed_in": "r²SCAN", "starting_structure": "a calculated one from the Materials Project"}, "values": {"net_doping_per_cm3": [1e+18, 1e+19, 1e+20, 1e+21], "seebeck_coefficient_microvolt_per_K": {"300 K": [670, 473, 279, 105], "600 K": [749, 551, 353, 161], "900 K": [787, 588, 390, 194]}, "seebeck_coefficient_with_scattering_by_density_of_states_microvolt_per_K": {"300 K": [599, 402, 216, 84], "600 K": [705, 507, 312, 131], "900 K": [750, 552, 354, 162]}, "seebeck_coefficient_by_axis_microvolt_per_K": {"best conducting": {"300 K": [664, 482, 288, 110], "600 K": [758, 560, 362, 170], "900 K": [796, 598, 400, 203]}, "second": {"300 K": [680, 466, 273, 100], "600 K": [738, 540, 342, 147], "900 K": [770, 572, 373, 175]}, "third": {"300 K": [627, 429, 236, 94], "600 K": [760, 563, 369, 208], "900 K": [848, 650, 453, 269]}}, "conductivity_over_relaxation_time_1e18_per_ohm_m_s": {"300 K": [0.014, 0.14, 1.4, 13], "600 K": [0.012, 0.12, 1.2, 12], "900 K": [0.011, 0.11, 1.1, 10]}, "conductivity_over_relaxation_time_by_axis_1e18_per_ohm_m_s": {"best conducting": {"300 K": [0.02, 0.2, 2.0, 20], "600 K": [0.019, 0.19, 1.9, 19], "900 K": [0.018, 0.18, 1.8, 17]}, "second": {"300 K": [0.02, 0.2, 2.0, 18], "600 K": [0.017, 0.17, 1.7, 15], "900 K": [0.014, 0.14, 1.4, 13]}, "third": {"300 K": [0.0013, 0.013, 0.12, 0.75], "600 K": [0.00094, 0.0094, 0.093, 0.86], "900 K": [0.001, 0.01, 0.1, 1.0]}}, "fermi_level_below_the_valence_band_top_eV": {"300 K": [-0.13, -0.07, -0.01, 0.08], "600 K": [-0.32, -0.21, -0.08, 0.06], "900 K": [-0.54, -0.36, -0.18, 0.02]}, "conductivity_mass_in_electron_masses": {"300 K": [2.1, 2.1, 2.1, 2.2], "600 K": [2.3, 2.3, 2.3, 2.4], "900 K": [2.6, 2.6, 2.6, 2.8]}, "seebeck_mass_in_electron_masses": {"300 K": [3.9, 4.0, 4.0, 3.8], "600 K": [3.6, 3.6, 3.6, 3.4], "900 K": [3.2, 3.2, 3.2, 3.0]}, "highest_power_factor_over_relaxation_time_1e10_W_per_m_K2_s": {"300 K": 16, "600 K": 30, "900 K": 38}, "doping_at_that_power_factor_per_cm3": {"300 K": 5e+20, "600 K": 9e+20, "900 K": 1e+21}, "seebeck_coefficient_at_that_power_factor_microvolt_per_K": {"300 K": 154, "600 K": 170, "900 K": 194}, "gap_of_these_bands_eV": 5.27}, "ground_state": {"method": "r²SCAN", "program": "dft", "energy_above_hull_meV_per_atom": 0, "magnetic_order": "none"}, "notes_on_the_results": {"notes": ["The bands have a gap of 5.27 eV, against a gap of 5.26 eV without spin–orbit coupling.", "Within 0.3 eV of their top, the valence bands have maxima at the zone-boundary point k = (1, 0, 0) (one valley). Here k is in the reciprocal axes of the conventional cell. Valleys with a barrier of under 15 meV between them count as one.", "The values without an axis are for grains of all orientations side by side. In so low a symmetry the axes are the conductivity's principal ones, which are found anew at each doping and temperature. It can conduct under 5% as well along the third as it does at best, so the coefficient there is of little use.", "The highest power factor is sought among the dopings of 10¹⁷ to 10²¹ per cm³ that give the coefficient the carriers' own sign, and leave the Fermi level within 0.5 eV of the gap. At 900 K it is still rising at one of those limits."], "on_the_method": {"known_error": "In our only tests with gaps over 1 eV in r²SCAN, on three oxides and TiCoSb, whose gaps reach 2.2 eV, it fell short of all 14 measured coefficients, typically by a third."}}, "run_times": {"this_property": ["r²SCAN+SOC single point with band energies, 3 runs (12 atoms, 64 k-points): from 11 s (bands at 46 k-points) to 31 s (bands at 217 k-points) on 16 vCPUs (AMD EPYC), summing to 60 s.", "BoltzTraP2, band interpolation and Boltzmann transport (12 atoms, 7 bands, 309 irreducible k-points): 8 s on 4 vCPUs (AMD EPYC).", "BoltzTraP2, band interpolation and search for valleys (12 atoms, 7 bands, 309 irreducible k-points): 3 s on 4 vCPUs (AMD EPYC).", "Together these used 17 vCPU-minutes."]}}